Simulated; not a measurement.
{"formula": "Ba7Bi3O2", "space_group": "I4/mmm", "property": "surface energy and work function", "of": {"face": "(1 0 1)", "termination": "half a plane of Ba, with BaO at 0.50 Å beneath it as cut"}, "method": {"name": "r²SCAN+rVV10 on a slab", "program": "dft", "known_error": "In our r²SCAN tests, work functions were 0.2 eV too low on average and up to 0.7 (37 faces of 16 crystals), and five elements' mean surface energies within 21% of measurement; compounds' are untested."}, "notes": ["The surface stress is rough: in our test on one face of a metal, it went from 0.8 to 1.9 N/m with the mesh and the thickness.", "The cut leaves half of one plane on each side, and a face that ends in a whole plane can have very different values.", "The cut breaks 12.6 Ba–Bi (3.63 to 3.85 Å) and 3.8 Ba–O (2.68 to 2.72 Å) bonds per nm², for the two new faces together.", "The slab is bare and stoichiometric. A learned potential (PET-OMat) chose its cut and starting positions, from which r²SCAN+rVV10 relaxed it. A reconstruction may have been missed, and no other thickness was tried.", "The values leave out spin–orbit coupling."], "caution": "Some of these results are doubtful; see the notes after them.", "structure": {"cell": {"a": 5.355, "c": 29.121}, "sites": [["Ba", "2a", 0, 0, 0], ["Ba", "4e", 0, 0, 0.1997], ["Ba", "8g", 0, 0.5, 0.095], ["Bi", "2b", 0, 0, 0.5], ["Bi", "4e", 0, 0, 0.3209], ["O", "4e", 0, 0, 0.0936]], "relaxed_in": "r²SCAN+rVV10", "starting_structure": "a calculated one from the Alexandria database", "slab": {"atoms": 48, "thickness_A": 10.5, "surface_cell": {"a": 10.71, "b": 15.04, "gamma": 100.3}}}, "values": {"surface_energy_J_per_m2": 0.58, "work_function_eV": 2.52, "tensile_surface_stress_averaged_over_directions_N_per_m": 0.4, "outer_atoms_move_out_from_slab_middle_A": {"Ba": -0.05}}, "ground_state": {"method": "r²SCAN+rVV10", "program": "dft", "energy_above_hull_meV_per_atom": 17, "magnetic_order": "none"}, "notes_on_the_results": {"notes": ["Those differ slightly, which adds to the error of any difference between the runs, and can by itself fail a check.", "Another cut of this face gives 0.55 J/m², as the mean of its two sides."]}, "run_times": {"this_property": ["The learned potential PET-OMat, first guess at the structure, which DFT may not use (12 atoms): 16 s on 4 vCPUs (AMD EPYC).", "The learned potential PET-OMat, screening and relaxations of candidate slabs, 3 runs (at most 112 atoms): from 58 s (1 face) to 5.2 min (14 faces) on 16 vCPUs (Intel Xeon), summing to 7.6 min.", "r²SCAN+rVV10 relaxation in a fixed cell (12 atoms, 49 k-points, cell with vacuum, 5 steps): 4.4 min on 4 vCPUs (Intel Xeon 6975P-C).", "r²SCAN+rVV10 single point (12 atoms, 121 k-points, cell with vacuum): 91 s on 4 vCPUs (Intel Xeon Platinum 8488C).", "r²SCAN+rVV10 single point (12 atoms, 605 k-points): 68 s on 4 vCPUs (AMD EPYC 9R45).", "r²SCAN+rVV10 single point, 8 runs: from 44 s (12 atoms, 572 k-points) to 4.2 min (72 atoms, 24 k-points, cell with vacuum) on 16 vCPUs (AMD EPYC), summing to 15 min.", "r²SCAN+rVV10 relaxation in a fixed cell, 4 runs (cell with vacuum): from 98 s (24 atoms, 21 k-points, 7 steps) to 5.2 min (72 atoms, 12 k-points, 8 steps) on 16 vCPUs (AMD EPYC), summing to 11 min.", "Together these used 9.4 vCPU-hours.", "These runs were for 5 cuts of its faces together."]}}